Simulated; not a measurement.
{"formula": "Cs3ScF6", "space_group": "P4/mnc", "property": "Bader charges", "method": {"name": "r²SCAN, with Bader's analysis of the density", "program": "our DFT code", "known_error": "In our tests on over 100 crystals, our DFT code's and VASP's mean charges of an element differed by 0.01 e in the median, and by about 0.3 e at most, in perchlorates, where our DFT code's match a calculation with all the electrons."}, "notes": ["A Bader charge is not an oxidation state: in a salt it's usually smaller, and in an alloy it also counts how the atoms share the space.", "Our own script averages the atoms' charges, and gives any maximum of the density on a bond between two like atoms of a non-metal or metalloid to those atoms.", "The remaining notes are on the crystal's structure and ground state.", "The gap of a halide in r²SCAN is typically 25 to 35% too narrow, by our tests."], "values": {"mean_charges_e": {"Cs": 0.92, "Sc": 2.23, "F": -0.83}, "mean_basin_volumes_Å3": {"Cs": 36.0, "Sc": 8.1, "F": 17.2}}, "structure": {"cell": {"a": 6.682, "c": 9.826}, "sites": [["Cs", "2a", 0, 0, 0], ["Cs", "4d", 0, 0.5, 0.25], ["Sc", "2b", 0, 0, 0.5], ["F", "4e", 0, 0, 0.2931], ["F", "8h", 0.2295, 0.3648, 0]], "relaxed_in": "r²SCAN", "starting_structure": "a calculated one from the Materials Project"}, "ground_state": {"method": "r²SCAN", "program": "our DFT code", "energy_above_hull_meV_per_atom": 0, "magnetic_order": "none"}, "run_times": {"this_property": ["Our DFT code, r²SCAN single point with Bader charges (20 atoms, 96 k-points): 27 s on 4 vCPUs (Intel Xeon)."]}}